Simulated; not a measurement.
{"formula": "TlC3H2S", "space_group": "P-1", "property": "infrared spectrum", "method": {"name": "r²SCAN, from the harmonic vibrations at Γ and the Born charges", "program": "dft", "known_error": "In our tests of r²SCAN on 200 measured infrared and Raman lines of 41 crystals, half of the frequencies were within 1.6% and nine in ten within 7%, soft ones worst, but no intensity was compared with a measurement."}, "notes": ["By symmetry, the optical modes are 42Ag, seen in Raman spectra alone; and 39Au, seen in infrared spectra alone.", "Only a few kinds of bond are examined in naming a mode's motion, so it may also stretch others.", "The lines are at their harmonic, transverse frequencies. Stability away from Γ wasn't calculated. Intensities are areas, averaged over directions and for a mole of the formula as it's written. A relative one has the largest as 100, and is null where symmetry forbids the line. Only the main shares of the kinetic energy are given.", "Harmonic stretches of bonds to H lie several per cent above the real ones.", "The values leave out spin–orbit coupling.", "The remaining notes are on the crystal's structure and ground state.", "The gap in r²SCAN is typically 20 to 30% too narrow, by our tests.", "With spin–orbit coupling a gap in r²SCAN is usually too narrow, so it needn't be nearer the real one than the gap without."], "structure": {"cell": {"a": 6.598, "b": 6.981, "c": 9.55, "alpha": 71.03, "beta": 86.77, "gamma": 89.52}, "sites": [["Tl", "2i", 0.0426, 0.1181, 0.1377], ["Tl", "2i", 0.4995, 0.384, 0.8578], ["C", "2i", 0.0182, 0.5187, 0.3473], ["C", "2i", 0.1168, 0.3611, 0.6], ["C", "2i", 0.1346, 0.3789, 0.4507], ["C", "2i", 0.3637, 0.8625, 0.5953], ["C", "2i", 0.3782, 0.8824, 0.4457], ["C", "2i", 0.4849, 0.9793, 0.6534], ["H", "2i", 0.2092, 0.2514, 0.6768], ["H", "2i", 0.2567, 0.7531, 0.6684], ["H", "2i", 0.2825, 0.7879, 0.4059], ["H", "2i", 0.2396, 0.2819, 0.4147], ["S", "2i", 0.0407, 0.5401, 0.1577], ["S", "2i", 0.4614, 0.9589, 0.8425]], "relaxed_in": "r²SCAN", "starting_structure": "a measured one from the Crystallography Open Database"}, "values": {"infrared_active_lines": 39, "strongest_line_cm-1": 1108, "its_intensity_km_per_mol": 173, "total_intensity_km_per_mol": 816, "highest_polar_longitudinal_frequency_cm-1": 3172, "lines": [{"frequency_cm-1": 25, "symmetry": "Ag", "relative_intensity": null, "raman_active": true, "kinetic_energy": "Tl 83%"}, {"frequency_cm-1": 26, "symmetry": "Au", "relative_intensity": 0, "raman_active": false, "kinetic_energy": "Tl 92%"}, {"frequency_cm-1": 27, "symmetry": "Ag", "relative_intensity": null, "raman_active": true, "kinetic_energy": "Tl 99%"}, {"frequency_cm-1": 32, "symmetry": "Ag", "relative_intensity": null, "raman_active": true, "kinetic_energy": "Tl 97%"}, {"frequency_cm-1": 34, "symmetry": "Ag", "relative_intensity": null, "raman_active": true, "kinetic_energy": "Tl 95%"}, {"frequency_cm-1": 37, "symmetry": "Au", "relative_intensity": 1, "raman_active": false, "kinetic_energy": "Tl 95%"}, {"frequency_cm-1": 40, "symmetry": "Au", "relative_intensity": 3, "raman_active": false, "kinetic_energy": "Tl 93%"}, {"frequency_cm-1": 47, "symmetry": "Ag", "relative_intensity": null, "raman_active": true, "kinetic_energy": "Tl 94%"}, {"frequency_cm-1": 54, "symmetry": "Au", "relative_intensity": 37, "raman_active": false, "kinetic_energy": "C 37%, S 35%, Tl 26%", "motion": "shifts C₆H₄S₂ groups"}, {"frequency_cm-1": 57, "symmetry": "Ag", "relative_intensity": null, "raman_active": true, "kinetic_energy": "Tl 91%"}, {"frequency_cm-1": 65, "symmetry": "Ag", "relative_intensity": null, "raman_active": true, "kinetic_energy": "S 69%, Tl 17%", "motion": "turns C₆H₄S₂ groups"}, {"frequency_cm-1": 65, "symmetry": "Au", "relative_intensity": 24, "raman_active": false, "kinetic_energy": "C 43%, S 29%, Tl 25%", "motion": "shifts C₆H₄S₂ groups"}, {"frequency_cm-1": 73, "symmetry": "Au", "relative_intensity": 0, "raman_active": false, "kinetic_energy": "C 48%, S 43%", "motion": "shifts C₆H₄S₂ groups"}, {"frequency_cm-1": 81, "symmetry": "Au", "relative_intensity": 28, "raman_active": false, "kinetic_energy": "C 50%, Tl 25%, S 23%", "motion": "shifts C₆H₄S₂ groups"}, {"frequency_cm-1": 91, "symmetry": "Ag", "relative_intensity": null, "raman_active": true, "kinetic_energy": "S 70%, C 16%", "motion": "turns C₆H₄S₂ groups"}, {"frequency_cm-1": 92, "symmetry": "Au", "relative_intensity": 13, "raman_active": false, "kinetic_energy": "S 62%, C 31%", "motion": "shifts C₆H₄S₂ groups"}, {"frequency_cm-1": 113, "symmetry": "Ag", "relative_intensity": null, "raman_active": true, "kinetic_energy": "C 69%, H 16%", "motion": "turns C₆H₄S₂ groups"}, {"frequency_cm-1": 118, "symmetry": "Au", "relative_intensity": 0, "raman_active": false, "kinetic_energy": "C 63%, S 30%", "motion": "shifts C₆H₄S₂ groups"}, {"frequency_cm-1": 124, "symmetry": "Ag", "relative_intensity": null, "raman_active": true, "kinetic_energy": "S 76%, C 18%", "motion": "turns C₆H₄S₂ groups"}, {"frequency_cm-1": 126, "symmetry": "Ag", "relative_intensity": null, "raman_active": true, "kinetic_energy": "S 66%, C 25%", "motion": "turns C₆H₄S₂ groups"}, {"frequency_cm-1": 146, "symmetry": "Ag", "relative_intensity": null, "raman_active": true, "kinetic_energy": "C 80%, H 18%", "motion": "turns C₆H₄S₂ groups"}, {"frequency_cm-1": 148, "symmetry": "Au", "relative_intensity": 22, "raman_active": false, "kinetic_energy": "S 54%, C 42%", "motion": "bends C₆H₄S₂ groups"}, {"frequency_cm-1": 160, "symmetry": "Au", "relative_intensity": 17, "raman_active": false, "kinetic_energy": "S 51%, C 45%", "motion": "bends C₆H₄S₂ groups"}, {"frequency_cm-1": 243, "symmetry": "Au", "relative_intensity": 16, "raman_active": false, "kinetic_energy": "S 56%, C 41%", "motion": "bends C₆H₄S₂ groups"}, {"frequency_cm-1": 258, "symmetry": "Au", "relative_intensity": 17, "raman_active": false, "kinetic_energy": "S 59%, C 38%", "motion": "bends C₆H₄S₂ groups"}, {"frequency_cm-1": 313, "symmetry": "Ag", "relative_intensity": null, "raman_active": true, "kinetic_energy": "C 82%", "motion": "bends C₆H₄S₂ groups"}, {"frequency_cm-1": 315, "symmetry": "Ag", "relative_intensity": null, "raman_active": true, "kinetic_energy": "C 82%", "motion": "bends C₆H₄S₂ groups"}, {"frequency_cm-1": 348, "symmetry": "Ag", "relative_intensity": null, "raman_active": true, "kinetic_energy": "S 83%, C 16%", "motion": "bends C₆H₄S₂ groups"}, {"frequency_cm-1": 351, "symmetry": "Ag", "relative_intensity": null, "raman_active": true, "kinetic_energy": "S 84%, C 15%", "motion": "bends C₆H₄S₂ groups"}, {"frequency_cm-1": 364, "symmetry": "Ag", "relative_intensity": null, "raman_active": true, "kinetic_energy": "C 61%, S 26%", "motion": "bends C₆H₄S₂ groups"}, {"frequency_cm-1": 366, "symmetry": "Ag", "relative_intensity": null, "raman_active": true, "kinetic_energy": "C 58%, S 30%", "motion": "bends C₆H₄S₂ groups"}, {"frequency_cm-1": 426, "symmetry": "Au", "relative_intensity": 0, "raman_active": false, "kinetic_energy": "C 74%, H 26%", "motion": "bends C₆H₄S₂ groups"}, {"frequency_cm-1": 432, "symmetry": "Au", "relative_intensity": 0, "raman_active": false, "kinetic_energy": "C 75%, H 25%", "motion": "bends C₆H₄S₂ groups"}, {"frequency_cm-1": 514, "symmetry": "Au", "relative_intensity": 2, "raman_active": false, "kinetic_energy": "C 72%, H 27%", "motion": "bends C₆H₄S₂ groups"}, {"frequency_cm-1": 516, "symmetry": "Au", "relative_intensity": 5, "raman_active": false, "kinetic_energy": "C 71%, H 27%", "motion": "bends C₆H₄S₂ groups"}, {"frequency_cm-1": 544, "symmetry": "Au", "relative_intensity": 9, "raman_active": false, "kinetic_energy": "S 52%, C 43%"}, {"frequency_cm-1": 546, "symmetry": "Au", "relative_intensity": 18, "raman_active": false, "kinetic_energy": "S 52%, C 43%"}, {"frequency_cm-1": 643, "symmetry": "Ag", "relative_intensity": null, "raman_active": true, "kinetic_energy": "C 93%", "motion": "bends C₆H₄S₂ groups"}, {"frequency_cm-1": 643, "symmetry": "Ag", "relative_intensity": null, "raman_active": true, "kinetic_energy": "C 93%", "motion": "bends C₆H₄S₂ groups"}, {"frequency_cm-1": 726, "symmetry": "Ag", "relative_intensity": null, "raman_active": true, "kinetic_energy": "C 86%", "motion": "bends C₆H₄S₂ groups"}, {"frequency_cm-1": 727, "symmetry": "Ag", "relative_intensity": null, "raman_active": true, "kinetic_energy": "C 86%", "motion": "bends C₆H₄S₂ groups"}, {"frequency_cm-1": 747, "symmetry": "Ag", "relative_intensity": null, "raman_active": true, "kinetic_energy": "C 84%", "motion": "stretches C–S"}, {"frequency_cm-1": 749, "symmetry": "Ag", "relative_intensity": null, "raman_active": true, "kinetic_energy": "C 85%", "motion": "stretches C–S"}, {"frequency_cm-1": 836, "symmetry": "Au", "relative_intensity": 7, "raman_active": false, "kinetic_energy": "H 67%, C 33%", "motion": "bends C₆H₄S₂ groups"}, {"frequency_cm-1": 839, "symmetry": "Au", "relative_intensity": 6, "raman_active": false, "kinetic_energy": "H 68%, C 32%", "motion": "bends C₆H₄S₂ groups"}, {"frequency_cm-1": 847, "symmetry": "Ag", "relative_intensity": null, "raman_active": true, "kinetic_energy": "H 81%, C 19%", "motion": "bends C₆H₄S₂ groups"}, {"frequency_cm-1": 861, "symmetry": "Ag", "relative_intensity": null, "raman_active": true, "kinetic_energy": "H 81%, C 19%", "motion": "bends C₆H₄S₂ groups"}, {"frequency_cm-1": 970, "symmetry": "Ag", "relative_intensity": null, "raman_active": true, "kinetic_energy": "H 80%, C 20%", "motion": "bends C₆H₄S₂ groups"}, {"frequency_cm-1": 975, "symmetry": "Ag", "relative_intensity": null, "raman_active": true, "kinetic_energy": "H 80%, C 19%", "motion": "bends C₆H₄S₂ groups"}, {"frequency_cm-1": 984, "symmetry": "Au", "relative_intensity": 0, "raman_active": false, "kinetic_energy": "H 75%, C 25%", "motion": "bends C₆H₄S₂ groups"}, {"frequency_cm-1": 991, "symmetry": "Au", "relative_intensity": 0, "raman_active": false, "kinetic_energy": "H 75%, C 25%", "motion": "bends C₆H₄S₂ groups"}, {"frequency_cm-1": 1019, "symmetry": "Au", "relative_intensity": 24, "raman_active": false, "kinetic_energy": "C 80%, H 20%", "motion": "bends C₆H₄S₂ groups"}, {"frequency_cm-1": 1024, "symmetry": "Au", "relative_intensity": 2, "raman_active": false, "kinetic_energy": "C 80%, H 20%", "motion": "bends C₆H₄S₂ groups"}, {"frequency_cm-1": 1076, "symmetry": "Ag", "relative_intensity": null, "raman_active": true, "kinetic_energy": "C 93%", "motion": "stretches C–C symmetrically"}, {"frequency_cm-1": 1079, "symmetry": "Ag", "relative_intensity": null, "raman_active": true, "kinetic_energy": "C 92%", "motion": "stretches C–C symmetrically"}, {"frequency_cm-1": 1108, "symmetry": "Au", "relative_intensity": 100, "raman_active": false, "kinetic_energy": "C 62%, H 36%"}, {"frequency_cm-1": 1109, "symmetry": "Au", "relative_intensity": 2, "raman_active": false, "kinetic_energy": "C 63%, H 35%"}, {"frequency_cm-1": 1117, "symmetry": "Au", "relative_intensity": 4, "raman_active": false, "kinetic_energy": "H 67%, C 33%", "motion": "bends C₆H₄S₂ groups"}, {"frequency_cm-1": 1118, "symmetry": "Au", "relative_intensity": 6, "raman_active": false, "kinetic_energy": "H 66%, C 34%", "motion": "bends C₆H₄S₂ groups"}, {"frequency_cm-1": 1200, "symmetry": "Ag", "relative_intensity": null, "raman_active": true, "kinetic_energy": "H 87%", "motion": "bends C₆H₄S₂ groups"}, {"frequency_cm-1": 1201, "symmetry": "Ag", "relative_intensity": null, "raman_active": true, "kinetic_energy": "H 86%", "motion": "bends C₆H₄S₂ groups"}, {"frequency_cm-1": 1302, "symmetry": "Au", "relative_intensity": 4, "raman_active": false, "kinetic_energy": "C 91%", "motion": "stretches C–C antisymmetrically"}, {"frequency_cm-1": 1306, "symmetry": "Ag", "relative_intensity": null, "raman_active": true, "kinetic_energy": "H 75%, C 25%", "motion": "bends C₆H₄S₂ groups"}, {"frequency_cm-1": 1307, "symmetry": "Au", "relative_intensity": 5, "raman_active": false, "kinetic_energy": "C 92%", "motion": "stretches C–C antisymmetrically"}, {"frequency_cm-1": 1310, "symmetry": "Ag", "relative_intensity": null, "raman_active": true, "kinetic_energy": "H 76%, C 24%", "motion": "bends C₆H₄S₂ groups"}, {"frequency_cm-1": 1407, "symmetry": "Au", "relative_intensity": 8, "raman_active": false, "kinetic_energy": "C 74%, H 26%", "motion": "stretches C–C"}, {"frequency_cm-1": 1408, "symmetry": "Au", "relative_intensity": 9, "raman_active": false, "kinetic_energy": "C 73%, H 27%", "motion": "stretches C–C"}, {"frequency_cm-1": 1480, "symmetry": "Au", "relative_intensity": 7, "raman_active": false, "kinetic_energy": "C 54%, H 46%"}, {"frequency_cm-1": 1484, "symmetry": "Au", "relative_intensity": 54, "raman_active": false, "kinetic_energy": "C 54%, H 46%"}, {"frequency_cm-1": 1540, "symmetry": "Ag", "relative_intensity": null, "raman_active": true, "kinetic_energy": "C 90%", "motion": "stretches C–C"}, {"frequency_cm-1": 1544, "symmetry": "Ag", "relative_intensity": null, "raman_active": true, "kinetic_energy": "C 91%", "motion": "stretches C–C"}, {"frequency_cm-1": 1583, "symmetry": "Ag", "relative_intensity": null, "raman_active": true, "kinetic_energy": "C 90%", "motion": "stretches C–C"}, {"frequency_cm-1": 1589, "symmetry": "Ag", "relative_intensity": null, "raman_active": true, "kinetic_energy": "C 89%", "motion": "stretches C–C"}, {"frequency_cm-1": 3152, "symmetry": "Au", "relative_intensity": 8, "raman_active": false, "kinetic_energy": "H 92%", "motion": "stretches C–H"}, {"frequency_cm-1": 3154, "symmetry": "Ag", "relative_intensity": null, "raman_active": true, "kinetic_energy": "H 92%", "motion": "stretches C–H"}, {"frequency_cm-1": 3154, "symmetry": "Au", "relative_intensity": 3, "raman_active": false, "kinetic_energy": "H 92%", "motion": "stretches C–H"}, {"frequency_cm-1": 3156, "symmetry": "Ag", "relative_intensity": null, "raman_active": true, "kinetic_energy": "H 92%", "motion": "stretches C–H"}, {"frequency_cm-1": 3167, "symmetry": "Au", "relative_intensity": 2, "raman_active": false, "kinetic_energy": "H 92%", "motion": "stretches C–H"}, {"frequency_cm-1": 3169, "symmetry": "Ag", "relative_intensity": null, "raman_active": true, "kinetic_energy": "H 91%", "motion": "stretches C–H"}, {"frequency_cm-1": 3172, "symmetry": "Au", "relative_intensity": 4, "raman_active": false, "kinetic_energy": "H 92%", "motion": "stretches C–H"}, {"frequency_cm-1": 3174, "symmetry": "Ag", "relative_intensity": null, "raman_active": true, "kinetic_energy": "H 92%", "motion": "stretches C–H"}]}, "ground_state": {"method": "r²SCAN", "program": "dft", "energy_above_hull_meV_per_atom": 143, "magnetic_order": "none"}, "notes_on_the_results": {"notes": ["The Born charges, as means over directions and each element's atoms, are 1.90 for Tl, −0.05 for C, 0.07 for H and −1.89 for S. A line's dipole needn't follow from the mean Born charges, since their principal values run from 1.29 to 2.36 for Tl and from −0.59 to 1.73 for C."]}, "run_times": {"this_property": ["r²SCAN DFPT Γ-point phonons, permittivity and Born charges with their ground state (28 atoms, 48 k-points, further k-points of its own for the field's response): 2.5 min on 16 vCPUs (Intel Xeon).", "r²SCAN DFPT Γ-point phonons with their ground state (28 atoms, 144 k-points): 3.0 min on 16 vCPUs (Intel Xeon).", "Together these used 89 vCPU-minutes."]}}